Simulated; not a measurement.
{"formula": "Mg3CdO4", "space_group": "Cmmm", "property": "dielectric response", "method": {"name": "r²SCAN perturbation theory, at 0 K", "program": "dft", "known_error": "In our tests against measurements, in r²SCAN, electronic permittivities of main-group and closed-shell compounds were typically 4% too high (65 crystals), and static ones under 20 were 4% off (85, mostly measured at room temperature)."}, "notes": ["The indices and the reflectance, at normal incidence, hold well below the gap and above the vibrations, and the polarisability is by Clausius and Mossotti's relation. A single permittivity is a mean over directions, and the single index and the reflectance follow from the mean electronic permittivity. The principal indices are listed lowest first, and the birefringence is their spread.", "Tensors have x along a and y in the plane of a and b, and a Born tensor is that of the atom at its site's listed position, with a row for each direction of the field. An element's sites are numbered in the structure's order.", "The listed frequencies are harmonic, at Γ and transverse, with each degenerate set given once. Stability away from Γ wasn't calculated.", "The remaining notes are on the crystal's structure and ground state.", "The gap in r²SCAN is typically 20 to 30% too narrow, by our tests."], "structure": {"cell": {"a": 6.186, "b": 8.719, "c": 3.07}, "sites": [["Mg", "2a", 0, 0, 0], ["Mg", "4f", 0.25, 0.25, 0.5], ["Cd", "2b", 0.5, 0, 0], ["O", "4h", 0.2282, 0, 0.5], ["O", "4i", 0, 0.2402, 0]], "relaxed_in": "r²SCAN", "starting_structure": "a calculated one from the Alexandria database"}, "values": {"static_permittivity": 13.6, "electronic_permittivity": 3.54, "ionic_permittivity": 10.0, "refractive_index": 1.88, "principal_refractive_indices": [1.877, 1.881, 1.887], "birefringence": 0.01, "reflectance_below_the_gap": 0.094, "electronic_polarisability_Å3_per_formula_unit": 9.06, "static_permittivity_tensor": [[13.3, 0, 0], [0, 13.9, 0], [0, 0, 13.6]], "electronic_permittivity_tensor": [[3.56, 0, 0], [0, 3.54, 0], [0, 0, 3.52]], "born_charges_e": [{"site": "Mg1", "mean": 2.15, "tensor": [[2.28, 0, 0], [0, 2.14, 0], [0, 0, 2.03]]}, {"site": "Mg2", "mean": 2.06, "tensor": [[2.05, -0.18, 0], [-0.2, 2.09, 0], [0, 0, 2.05]]}, {"site": "Cd", "mean": 2.17, "tensor": [[2.08, 0, 0], [0, 2.13, 0], [0, 0, 2.3]]}, {"site": "O1", "mean": -2.14, "tensor": [[-2.21, 0, 0], [0, -1.98, 0], [0, 0, -2.23]]}, {"site": "O2", "mean": -2.08, "tensor": [[-2.02, 0, 0], [0, -2.25, 0], [0, 0, -1.99]]}], "infrared_active_frequencies_cm-1": [156, 172, 186, 257, 268, 290, 293, 308, 349, 430, 436, 455, 470, 528], "permittivity_that_each_adds": [0.31, 0.07, 0.27, 0.0, 0.68, 2.56, 2.78, 1.82, 0.06, 0.11, 0.54, 0.5, 0.22, 0.12], "other_optical_frequencies_cm-1": [216, 241, 266, 362, 385, 488, 588], "highest_polar_longitudinal_frequency_cm-1": 660}, "ground_state": {"method": "r²SCAN", "program": "dft", "energy_above_hull_meV_per_atom": 77, "magnetic_order": "none"}, "notes_on_the_results": {"notes": ["Of the 10.0 that the ions add to the mean permittivity, 2.78 comes from the vibration at 293 cm⁻¹ (kinetic energy 52% O and 48% Mg), 2.56 from that at 290 cm⁻¹ (60% O and 39% Mg) and 1.82 from that at 308 cm⁻¹ (63% O and 37% Mg). The lowest vibration that adds 0.1 or more is at 156 cm⁻¹ (53% Cd, 27% Mg and 20% O), and adds 0.31. The polar vibrations' mean frequency, weighted by what each adds and taken over inverse squares, is 287 cm⁻¹.", "The lowest optical vibration's kinetic energy is 53% Cd, 27% Mg and 20% O, and the highest one's 100% O.", "The structure's symmetry forbids piezoelectricity."]}, "run_times": {"this_property": ["r²SCAN DFPT Γ-point phonons, permittivity and Born charges with their ground state (8 atoms, 120 k-points, further k-points of its own for the field's response): 14 s on 16 vCPUs (AMD EPYC)."]}}